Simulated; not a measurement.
{"material": "AlN with Be on 8.33% of the cation sites and Sn on 8.33% of the cation sites, stress-free", "series": ["AlN with 4 Be on cation sites and 4 X on cation sites, in a cell of 48 formula units, stress-free: the element X changes", "AlN with n Be on cation sites and n Sn on cation sites, in a cell of 48 formula units, stress-free: the number n changes", "AlN with 4 X on cation sites and 4 Sn on cation sites, in a cell of 48 formula units, stress-free: the element X changes"], "method": "Plane-wave PAW DFT in our DFT code, with static nuclei, in a neutral periodic cell of 48 formula units, Al40Be4Sn4N48. Structures were searched with the learned potential PET-MAD, which also proposed the steps, and relaxed on r²SCAN+rVV10's forces at the k-point (¼, ¼, ¼). Values in r²SCAN, PBEsol and LDA are each relaxed again in that functional, on its own lattice, and HSE06's are single points on the r²SCAN+rVV10 structures. Energies, gaps and charges are taken on four k-points that include Γ, after a search for lower electronic states, which also tries spin in the main method, and in the others if the gap is narrow. A gap is between the last filled and the first empty level there, a defect's included. The smooth cutoff is centred at 570 eV, or 510 eV in HSE06. The cell's size and c/a are free, and it keeps its hexagonal shape. The cations are in one fixed quasi-random arrangement. Coordinations are Hoppe's effective ones, with their weighted bond lengths. The dopants' and vacancies' sites aren't searched again in the reversed state, so it can differ in energy. Uniform reversal is a climbing elastic band on which the columns of atoms along c are held in step. The atoms are otherwise free. A barrier is its top over the starting state. That top wasn't tested for a second unstable direction, so a lower way may lie beside it. The polarisation is half the charge that a reversal moves along c, by Berry phases. Those phases, and the images' and the reversed state's energies, are at (¼, ¼, ¼). The steepest slope is the field along c at which the band's own path would run downhill throughout. Nothing is relaxed in a field, so it only estimates the intrinsic coercive field. Real films switch by nuclei and moving walls, at lower fields. The free path holds no atoms, and its barrier depends on the cell's size. It was searched with PET-MAD, on which its way between the saddles rests. The other methods have only the saddle that is highest in the main one.", "known_errors": ["The checks against measurements give mean differences, for r²SCAN+rVV10 unless another method is named. Our marks were set beforehand. A value's is in brackets, and changes between compositions or stresses have to be within 50% of their size, with 80% going the right way.", "The polarisation, against the remanent one of AlScN, AlBN, AlYN, AlGdN, GaScN and ZnMgO films: 7% off on 15 values (mark 10%); the changes are 37% off; 6 of 6 go the right way. This met our marks.", "The steepest slope of a uniform reversal's energy against its polarisation, in stress-free cells, against alloy films' coercive fields: 4.0 times as large on 9 values (mark 50%). This missed our marks. In clamped AlScN it's 6 times. Films switch by nuclei and moving walls.", "That slope's relative changes, against those of coercive fields: the changes are 39% off; 12 of 14 go the right way. This met our marks.", "Barriers have no measured values. Other dopants weren't checked, nor the effects of vacancies.", "VASP's r²SCAN+rVV10 differs by 1% on 6 barriers (of 228 meV per formula unit on average).", "In undoped crystals, on 24 barriers (of 409 meV per formula unit on average), the differences from the RPA are 3% for r²SCAN+rVV10, 4% for r²SCAN, 8% for PBEsol, 4% for LDA and 2% for HSE06.", "The free path is searched twice, the second time harder, and the lower sound one is kept. ", "Our DFT code warns that the Berry phases' mesh is coarse, but 2×2×4 k-points changed 7 polarisations by 0.2% at most.", "Another quasi-random arrangement of the dopants changed 12 uniform barriers by 4% on average, and 19 meV per formula unit at most."], "starting_state": {"r²SCAN+rVV10": {"a_A": 3.119, "c_A": 4.991, "c_over_a": 1.6, "mean_u": 0.3818, "least_and_most_buckling_of_a_column_A": [0.49, 0.67], "volume_per_cation_site_A3": 21.02, "by_element": {"Al": {"coordination": 4.0, "bond_A": 1.89, "bader_charge_e": 2.5}, "Be": {"coordination": 4.0, "bond_A": 1.836, "bader_charge_e": 1.73}, "Sn": {"coordination": 4.0, "bond_A": 2.032, "bader_charge_e": 2.04}, "N": {"coordination": 4.0, "bond_A": 1.896, "bader_charge_e": -2.4}}}, "gap_eV": {"r²SCAN+rVV10": 3.07, "HSE06": 3.92}}, "uniform_reversal": {"by the layered hexagonal structure": {"motion": "Each buckled layer flattens, and buckles the other way.", "barrier_meV_per_formula_unit": {"r²SCAN+rVV10": 254.1, "r²SCAN": 262.2, "PBEsol": 224.9, "LDA": 226.4, "HSE06": 252.2}, "polarisation_uC_per_cm2": {"r²SCAN+rVV10": 133.4, "r²SCAN": 133.1, "PBEsol": 132.5, "LDA": 134.7}, "steepest_slope_as_a_field_there_and_back_MV_per_cm": {"r²SCAN+rVV10": [27.1, 28.1], "r²SCAN": [27.7, 28.7], "PBEsol": [24.1, 25.1], "LDA": [24.5, 25.6]}, "reversed_state's_energy_meV_per_formula_unit": {"r²SCAN+rVV10": 1.1, "r²SCAN": 1.1, "PBEsol": 1.4, "LDA": 1.5}, "r²SCAN+rVV10": {"anions'_mean_travel_against_the_cations_A": 1.179, "effective_charge_of_an_anion_over_that_travel_e": -2.97, "images": {"charge_switched_uC_per_cm2": [0.0, 8.8, 20.9, 37.8, 61.1, 92.6, 137.7, 175.2, 206.8, 230.3, 246.4, 258.0, 266.8], "energy_meV_per_formula_unit": [0.0, 16.6, 58.3, 115.6, 177.1, 229.1, 254.5, 235.0, 182.0, 116.6, 59.3, 17.9, 1.1], "largest_force_left_eV_per_A": 0.07}}, "top": {"r²SCAN+rVV10": {"a_A": 3.283, "c_A": 4.279, "c_over_a": 1.303, "mean_u": 0.5035, "least_and_most_buckling_of_a_column_A": [-0.03, -0.01], "volume_per_cation_site_A3": 19.97, "by_element": {"Al": {"coordination": 4.4, "bond_A": 1.934, "bader_charge_e": 2.52}, "Be": {"coordination": 3.5, "bond_A": 1.844, "bader_charge_e": 1.75}, "Sn": {"coordination": 4.6, "bond_A": 2.049, "bader_charge_e": 2.2}, "N": {"coordination": 4.3, "bond_A": 1.937, "bader_charge_e": -2.43}}}, "gap_eV": {"r²SCAN+rVV10": 2.57, "HSE06": 3.38}}}}, "lowest_free_path_found": {"search": "PET-MAD relaxed 10 paths, towards 1 reversed state. The one that was kept, by its r²SCAN+rVV10 top, began as the route by the layered hexagonal structure, taken by single columns. It has 19 high summits in PET-MAD, of which r²SCAN+rVV10 refined 1.", "barrier_meV_per_formula_unit": {"r²SCAN+rVV10": 85.2, "r²SCAN": 81.5, "PBEsol": 83.5, "LDA": 86.8, "HSE06": 82.0}, "r²SCAN+rVV10": {"barrier_eV_per_cell": 4.09, "barrier_over_the_lowest_uniform_one": 0.34, "columns_at_the_top": {"under a fifth of the way": 14, "on their way": 1, "over four fifths of the way": 9}}, "top": {"r²SCAN+rVV10": {"a_A": 3.126, "c_A": 5.062, "c_over_a": 1.619, "mean_u": 0.4765, "least_and_most_buckling_of_a_column_A": [-0.65, 0.7], "volume_per_cation_site_A3": 21.42, "by_element": {"Al": {"coordination": 3.9, "bond_A": 1.885, "bader_charge_e": 2.5}, "Be": {"coordination": 3.9, "bond_A": 1.834, "bader_charge_e": 1.73}, "Sn": {"coordination": 4.0, "bond_A": 2.029, "bader_charge_e": 2.06}, "N": {"coordination": 3.9, "bond_A": 1.892, "bader_charge_e": -2.4}}}, "gap_eV": {"r²SCAN+rVV10": 2.9, "HSE06": 3.73}}}, "changes": {"from": "AlN, stress-free", "the barrier to uniform reversal by the layered hexagonal structure, in meV per formula unit": {"r²SCAN+rVV10": 27.9, "r²SCAN": 27.4, "PBEsol": 30.4, "LDA": 32.3, "HSE06": 28.6, "methods_agree_on_the_sign": "yes"}, "the barrier on the lowest free path found, in meV per formula unit": {"r²SCAN+rVV10": -9.8, "r²SCAN": -9.9, "PBEsol": -9.0, "LDA": -9.2, "HSE06": -10.0, "methods_agree_on_the_sign": "yes"}, "the polarisation that reverses by the layered hexagonal structure, in μC/cm²": {"r²SCAN+rVV10": -1.6, "r²SCAN": -1.6, "PBEsol": -1.3, "LDA": -1.3, "methods_agree_on_the_sign": "yes"}}, "r²SCAN+rVV10_structure_at_the_top_by_the_layered_hexagonal_structure": {"cell_A": [[9.849, 0.0, 0.0], [0.0, 11.373, 0.0], [0.0, 0.0, 8.559]], "fractional_positions": {"Al": "0.9989 0.9976 0.9664; 0.1679 0.2462 0.9674; 0.0026 0.1621 0.2187; 0.1666 0.4114 0.2105; 0.0019 0.9982 0.4728; 0.1673 0.2430 0.4719; 0.0024 0.1639 0.7204; 0.1670 0.4123 0.7301; 0.0019 0.5030 0.9571; 0.1665 0.7546 0.9516; 0.0018 0.6714 0.2188; 0.1688 0.9233 0.2231; 0.0016 0.5022 0.4831; 0.1658 0.7584 0.4865; 0.0029 0.6685 0.7204; 0.1726 0.9223 0.7165; 0.3358 0.0022 0.9684; 0.5002 0.2463 0.9628; 0.3340 0.1636 0.2228; 0.4992 0.4058 0.2099; 0.5010 0.2435 0.4748; 0.3349 0.1662 0.7168; 0.3383 0.4983 0.9555; 0.4983 0.7590 0.9477; 0.4995 0.9288 0.2187; 0.4952 0.7622 0.4914; 0.4977 0.9258 0.7204; 0.8314 0.2400 0.9584; 0.6634 0.1588 0.2128; 0.6638 0.0001 0.4740; 0.8322 0.2426 0.4809; 0.6626 0.1636 0.7244; 0.8329 0.4130 0.7208; 0.6607 0.4968 0.9482; 0.8345 0.7559 0.9556; 0.8318 0.9231 0.2150; 0.6640 0.4964 0.4912; 0.8368 0.7544 0.4839; 0.6622 0.6666 0.7192; 0.8298 0.9222 0.7235", "Be": "0.3345 0.0013 0.4723; 0.5015 0.4068 0.7282; 0.3334 0.6730 0.7224; 0.6645 0.9980 0.9624", "Sn": "0.3285 0.6697 0.2149; 0.3380 0.4968 0.4880; 0.8367 0.4119 0.2192; 0.6676 0.6714 0.2199", "N": "0.0003 0.9998 0.2209; 0.1650 0.2485 0.2213; 0.9996 0.1648 0.4733; 0.1577 0.4101 0.4743; 0.0004 0.9991 0.7218; 0.1665 0.2484 0.7217; 0.0009 0.1651 0.9693; 0.1658 0.4161 0.9687; 0.0107 0.5069 0.2211; 0.1549 0.7596 0.2237; 0.0011 0.6674 0.4777; 0.1738 0.9231 0.4745; 0.9999 0.4996 0.7228; 0.1732 0.7494 0.7190; 0.0002 0.6684 0.9650; 0.1652 0.9167 0.9683; 0.3323 0.0013 0.2057; 0.5013 0.2433 0.2195; 0.3332 0.1611 0.4711; 0.5104 0.4077 0.4605; 0.3335 0.0042 0.7367; 0.4997 0.2549 0.7221; 0.3329 0.1703 0.9717; 0.5013 0.4138 0.9805; 0.3325 0.4895 0.2157; 0.4993 0.7652 0.2233; 0.3325 0.6753 0.4705; 0.4893 0.9242 0.4755; 0.3379 0.4986 0.7291; 0.4932 0.7503 0.7198; 0.3339 0.6681 0.9709; 0.5092 0.9216 0.9669; 0.6674 0.9985 0.2359; 0.8333 0.2366 0.2203; 0.6673 0.1675 0.4743; 0.8350 0.4155 0.4785; 0.6660 0.0005 0.7070; 0.8342 0.2476 0.7225; 0.6659 0.1585 0.9668; 0.8332 0.4150 0.9643; 0.6587 0.4961 0.2228; 0.8438 0.7567 0.2211; 0.6650 0.6675 0.4798; 0.8358 0.9164 0.4738; 0.6617 0.4956 0.7205; 0.8323 0.7504 0.7217; 0.6654 0.6664 0.9620; 0.8267 0.9206 0.9684"}}, "run_times": ["one route's r²SCAN+rVV10 relaxations and elastic bands in our DFT code, with starts and steps from PET-MAD (96 atoms): 577 s on 4 vCPUs (AMD EPYC).", "a search for paths with PET-MAD, and its r²SCAN+rVV10 saddles in our DFT code (96 atoms): 2,567 s on 8 vCPUs (AMD EPYC).", "a search for paths with PET-MAD, and its r²SCAN+rVV10 saddles in our DFT code (96 atoms): 3,507 s on 16 vCPUs (AMD EPYC).", "r²SCAN+rVV10 single points in our DFT code, with a search for lower electronic states and Bader charges (96 atoms): 273 s on 8 vCPUs (AMD EPYC).", "the phases, bands and saddle relaxed again in r²SCAN, in our DFT code, with steps from PET-MAD (96 atoms): 339 s on 8 vCPUs (AMD EPYC 9755).", "r²SCAN single points in our DFT code, with a search for lower electronic states (96 atoms): 98 s on 8 vCPUs (AMD EPYC 9755).", "the phases, bands and saddle relaxed again in PBEsol, in our DFT code, with steps from PET-MAD (96 atoms): 385 s on 8 vCPUs (AMD EPYC 9755).", "PBEsol single points in our DFT code, with a search for lower electronic states (96 atoms): 57 s on 8 vCPUs (AMD EPYC 9755).", "the phases, bands and saddle relaxed again in LDA, in our DFT code, with steps from PET-MAD (96 atoms): 239 s on 8 vCPUs (AMD EPYC 9755).", "LDA single points in our DFT code, with a search for lower electronic states (96 atoms): 62 s on 8 vCPUs (AMD EPYC 9755).", "HSE06 single points in our DFT code, with a search for lower electronic states (96 atoms): 31 s on one H100.", "r²SCAN+rVV10 single points in our DFT code, with a search for lower electronic states and Berry phases (96 atoms): 95 s on 8 vCPUs (AMD EPYC).", "r²SCAN single points in our DFT code, with a search for lower electronic states and Berry phases (96 atoms): 148 s on 8 vCPUs (AMD EPYC 9755).", "PBEsol single points in our DFT code, with a search for lower electronic states and Berry phases (96 atoms): 83 s on 8 vCPUs (AMD EPYC 9755).", "LDA single points in our DFT code, with a search for lower electronic states and Berry phases (96 atoms): 71 s on 8 vCPUs (AMD EPYC 9755)."]}